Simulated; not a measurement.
{"series": "Core levels after adsorption of the hydrides of group 16 on bare cubic TaN(100), distorted", "what_changes": "the element", "about": "These values are gathered from the members' own records, and the series may have further members that aren't given here. A pair of members is compared in the methods that have both. The methods disagree on it if two put it in opposite orders, each by more than any stated margin, and it's otherwise too close to tell if one is within that margin. Signs are counted likewise. A percentage is null where the mean size is within the margin. Agreement between methods doesn't show that they're right.", "quantities": [{"quantity": "shift of the named atom's line from the free molecule's, in eV", "methods_and_checks": ["Plane-wave PAW DFT in VASP 6.6.1, as the difference of total energies with and without a core hole, corrected on a surface for the hole's periodic images. Each functional takes the same structure, which r²SCAN+rVV10 in our DFT code relaxed, mostly from a learned potential's proposal. Each element's binding energies are tied to one measured line, so the functionals' agreement on their size shows little, and it's their changes between members that test them. The runs have a frozen core, and on our test molecules r²SCAN's 2p shifts of Al, Si, P and S were on average 6 to 7% larger than all-electron PySCF's, by up to 0.6 eV, and some metals' were off by as large a share or more. A small shift whose initial- and final-state parts nearly cancel can be off by a larger one. A member with unlike atoms of an element gives the sort that its note names. Unless the quantity names an element, that atom can be of another element from one member to the next, as the one that binds comes first. Outside metals each face has its own zero, its vacuum level, so a change of binding energy between faces includes that of their potentials, and spectra wouldn't show it as it stands. Members can differ in their site and coverage, and their own records have the known errors."], "members": [{"member": "H2O", "note": "1s of O in H2O, bonded to 2 H, and to Ta of the surface; counted from free H2O's O bonded to 2 H; its own record has a doubt; its sort is unchecked against measurements. Here the slab is probably too thin or too distorted, so Ta's lines may be off by 0.8 eV, which can be most of a shift, and others are less sure.", "r²SCAN": -2.0, "RPBE": -2.28, "PBEsol": -1.97}, {"member": "H2S", "note": "2p3/2 of S in H2S, bonded to 2 H, and to Ta of the surface; counted from free H2S's S bonded to 2 H; its own record has a doubt; its sort is unchecked against measurements. Here the slab is probably too thin or too distorted, so Ta's lines may be off by 0.8 eV, which can be most of a shift, and others are less sure.", "r²SCAN": -2.43, "RPBE": -2.63, "PBEsol": -2.31}], "agreement": {"margin": 0.1, "all methods": {"on_each_member's_sign": {"agree": 2, "disagree": 0}, "on_each_pair's_order": {"agree": 1, "disagree": 0}}, "RPBE against r²SCAN": {"on_each_member's_sign": {"agree": 2, "disagree": 0}, "on_each_pair's_order": {"agree": 1, "disagree": 0}, "mean_difference": -0.24, "mean_absolute_difference_as_percent_of_the_mean_size": 10.8, "mean_absolute_difference_in_changes_between_members_as_percent_of_their_mean_size": 18.6}, "PBEsol against r²SCAN": {"on_each_member's_sign": {"agree": 2, "disagree": 0}, "on_each_pair's_order": {"agree": 1, "disagree": 0}, "mean_difference": 0.075, "mean_absolute_difference_as_percent_of_the_mean_size": 3.4, "mean_absolute_difference_in_changes_between_members_as_percent_of_their_mean_size": 20.9}}}, {"quantity": "shift from the substrate's own line, of a surface atom that the species has changed, in eV", "methods_and_checks": ["Plane-wave PAW DFT in VASP 6.6.1, as the difference of total energies with and without a core hole, corrected on a surface for the hole's periodic images. Each functional takes the same structure, which r²SCAN+rVV10 in our DFT code relaxed, mostly from a learned potential's proposal. Each element's binding energies are tied to one measured line, so the functionals' agreement on their size shows little, and it's their changes between members that test them. The runs have a frozen core, and on our test molecules r²SCAN's 2p shifts of Al, Si, P and S were on average 6 to 7% larger than all-electron PySCF's, by up to 0.6 eV, and some metals' were off by as large a share or more. A small shift whose initial- and final-state parts nearly cancel can be off by a larger one. A member with unlike atoms of an element gives the sort that its note names. Unless the quantity names an element, that atom can be of another element from one member to the next, as the one that binds comes first. Outside metals each face has its own zero, its vacuum level, so a change of binding energy between faces includes that of their potentials, and spectra wouldn't show it as it stands. Members can differ in their site and coverage, and their own records have the known errors."], "members": [{"member": "H2O", "note": "4f7/2 of surface Ta bonded to 5 N, and to O of the species; its own record has a doubt; its sort is unchecked against measurements. Here the slab is probably too thin or too distorted, so Ta's lines may be off by 0.8 eV, which can be most of a shift, and others are less sure.", "r²SCAN": -0.11, "RPBE": -0.14, "PBEsol": -0.14}, {"member": "H2S", "note": "4f7/2 of surface Ta bonded to 5 N, and to S of the species; its own record has a doubt; its sort is unchecked against measurements. Here the slab is probably too thin or too distorted, so Ta's lines may be off by 0.8 eV, which can be most of a shift, and others are less sure.", "r²SCAN": -0.14, "RPBE": -0.16, "PBEsol": -0.16}], "agreement": {"margin": 0.1, "all methods": {"on_each_member's_sign": {"agree": 2, "disagree": 0}, "on_each_pair's_order": {"agree": 0, "disagree": 0, "too_close_to_tell": 1}}, "RPBE against r²SCAN": {"on_each_member's_sign": {"agree": 2, "disagree": 0}, "on_each_pair's_order": {"agree": 0, "disagree": 0, "too_close_to_tell": 1}, "mean_difference": -0.025, "mean_absolute_difference_as_percent_of_the_mean_size": 20.0, "mean_absolute_difference_in_changes_between_members_as_percent_of_their_mean_size": null}, "PBEsol against r²SCAN": {"on_each_member's_sign": {"agree": 2, "disagree": 0}, "on_each_pair's_order": {"agree": 0, "disagree": 0, "too_close_to_tell": 1}, "mean_difference": -0.025, "mean_absolute_difference_as_percent_of_the_mean_size": 20.0, "mean_absolute_difference_in_changes_between_members_as_percent_of_their_mean_size": null}}}]}